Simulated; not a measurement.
{"formula": "AgI", "space_group": "P6_3mc", "property": "lattice thermal conductivity", "of": {"temperature_K": 600}, "method": {"name": "the phonons' Boltzmann equation with three-phonon, four-phonon and isotope scattering, and wave-like tunnelling between branches, on forces from r²SCAN+rVV10", "program": "The DFT code, phono3py 4.13 and FourPhonon 1.3, with our own scripts for the force constants", "known_error": "In our tests near 300 K, some in PBEsol, crystals that were too anharmonic for this method or had imaginary modes came out at 0.3 to 4 times the measured value."}, "notes": ["Wavevectors q are in the reciprocal axes of the conventional cell.", "The values leave out spin–orbit coupling.", "The remaining notes are on the crystal's structure and ground state.", "A real form can lie above another if it is made at high pressure or temperature. DFT can also misrank two forms, as r²SCAN puts rutile above anatase, and hcp Co above bcc.", "r²SCAN+rVV10 puts Cu's and Ag's filled d levels too high, so such a compound's gap is typically 1 to 2 eV too narrow, and can close.", "With spin–orbit coupling a gap in r²SCAN+rVV10 is usually too narrow, so it needn't be nearer the real one than the gap without."], "caution": "Some of these results are doubtful; see the notes after them.", "values": {"conductivity_W_per_m_K": null}, "structure": {"cell": {"a": 4.605, "c": 7.539}, "sites": [["Ag", "2b", "1/3", "2/3", 0], ["I", "2b", "1/3", "2/3", 0.3742]], "relaxed_in": "r²SCAN+rVV10", "starting_structure": "a measured one from the Crystallography Open Database"}, "ground_state": {"method": "r²SCAN+rVV10", "program": "dft", "energy_above_hull_meV_per_atom": 22, "magnetic_order": "none"}, "notes_on_the_results": {"notes": ["The conductivity isn't settled, since in displacements as large as thermal motion's at 600 K the cubic forces are 52.4% of the harmonic ones, and we trust force constants of the lattice at rest only up to 30%. The fitted force constants give no imaginary phonon.", "Its phonons' widths are on average 81.3% of their frequencies, counting none as over 100%, where we trust this perturbation theory only up to 8%. Without four-phonon scattering, whose calculated rates are unsure once they are so high, the mean width would be 13.3%. The solution itself came to 0.29 W/(m K), as a mean over directions. That and the figures below may be far off, and count as no values. In our tests, crystals that were too anharmonic mostly came out at 0.4 to 0.9 times their measured conductivities, but CuI at 4 times. The force constants were fitted to the forces in 108 randomly displaced supercells, with Born charges found by perturbation theory with r²SCAN.", "By direction, the solution came to 0.29 W/(m K) in the plane of a and b, and 0.29 along c.", "The heat capacity is 1.19 MJ/(m³ K). In displacements as large as classical thermal motion's, the cubic forces are 52% of the harmonic ones. The strongest bonds set that figure, which says little of a loosely held atom. Over all the modes, most of which carry little heat, the phonons' widths are on average 81.3% of their frequencies, and would be 13.3% without four-phonon scattering. Four-phonon collisions make 71% of the scattering of those that carry the heat.", "Half of the heat is carried by phonons below 23 cm⁻¹, and nine tenths below 71, in a spectrum that reaches 127 and whose widest gap runs from 88 to 105. Half is carried by free paths of over 0.56 nm, in modes that hold 3.0% of the heat capacity. Half is carried by phonons that are faster than 1.1 km/s, and half by those that live longer than 0.34 ps. These medians follow whichever modes still carry the heat, so more scattering can raise them.", "By frequency, in steps of 10 cm⁻¹ from zero, the shares of the heat are 23, 19, 14, 3, 6, 12, 11 and 8%, with 3% above 80. By branch, counted from the lowest at each wavevector, the first 6 carry 18, 23, 5, 4, 41 and 8%, and the other 6 together 2%.", "These are the 8 modes with the largest shares of the heat on this mesh of 3,971 wavevectors, each with its number of equivalent wavevectors, its frequency, speed and lifetime, and their joint share: branch 2 at q = (1/19, 0, 1/11), ×12, 6 cm⁻¹, 1.3 km/s, 11 ps, 5.8%; branch 2 at q = (1/19, 0, 0), ×6, 4 cm⁻¹, 0.84 km/s, 25 ps, 3.1%; branch 5 at q = (1/19, 1/19, 1/11), ×12, 22 cm⁻¹, 2.5 km/s, 1.5 ps, 2.2%; branch 1 at q = (1/19, 0, 1/11), ×12, 4 cm⁻¹, 0.73 km/s, 12 ps, 1.9%; branch 5 at q = (1/19, 0, 2/11), ×12, 24 cm⁻¹, 2.5 km/s, 1.2 ps, 1.8%; branch 1 at q = (1/19, 0, 0), ×6, 3 cm⁻¹, 0.72 km/s, 19 ps, 1.7%; branch 1 at q = (1/19, 1/19, 1/11), ×12, 7 cm⁻¹, 0.83 km/s, 5.7 ps, 1.0%; branch 2 at q = (1/19, 1/19, 1/11), ×12, 7 cm⁻¹, 0.82 km/s, 5.6 ps, 0.9%. The modes nearest Γ also stand for the longer waves that the mesh misses, so their shares, and those of the lowest frequencies, depend on the mesh. The four-phonon rates are sampled at random, so the lifetime and share of a mode that is scattered mostly that way can be far off.", "It would be the same with one isotope of each element, and the same by relaxation times, which treat every collision as resisting the flow. Tunnelling between modes gives 84% of it, or 0.24 W/(m K), which is left out of the shares of the heat above. In grains of 100 nm, whose walls scatter every phonon, it is 0.29 W/(m K), or 100% as much. That includes 0.24 W/(m K) of tunnelling, which was calculated again with the walls' scattering added to the modes' widths. Of the heat in those grains, tunnelling aside, half is carried below 24 cm⁻¹ and nine tenths below 71, and the lowest three branches carry 44%. With tunnelling, the conductivity within such a grain is 0.29 W/(m K) along a, 0.29 along b and 0.29 along c. Tunnelling isn't calculated again for the mean value with one isotope of each element, but is held at 0.24 W/(m K). No value is given without four-phonon scattering, since it came out over three times as high or unphysical, as can happen where a mode has almost no three-phonon decay on the mesh.", "By the fitted force constants, the lowest optical mode at Γ is 13 cm⁻¹, moving the atoms mostly perpendicular to c, with 54% of its kinetic energy on Ag and 46% on I; and the lowest mode of the waves that double the cell, at M, is 12 cm⁻¹, moving the atoms mostly perpendicular to c, with 54% of its kinetic energy on Ag and 46% on I. Under 40 cm⁻¹ the fit can be off by tens of cm⁻¹, and can hide a weak instability. A mode can be low because its atoms are heavy, so these shares needn't show which atom is held most loosely.", "At 600 K its phonons are strongly damped. Heat then also shifts their frequencies, which is left out, and can change the value by a third or more.", "A separate calculation of its harmonic spectrum, by frozen waves, found no imaginary mode at its own wavevectors.", "The remaining notes are on the crystal's structure and ground state.", "The crystal lies 22 meV per atom above another structure of this formula, one from the Materials Project in space group P6_3mc too but with its atoms arranged differently."]}, "run_times": {"this_property": ["Drawing of randomly displaced supercells: 1 s on 4 vCPUs (AMD EPYC).", "r²SCAN+rVV10 single point, 54 runs: from 8 s (28 atoms, 2×2×2 k-mesh) to 24 s (32 atoms, 18 k-points) on 16 vCPUs (AMD EPYC), summing to 11 min.", "r²SCAN+rVV10 single point, 58 runs: from 9 s (16 atoms, 2×2×2 k-mesh) to 39 s (24 atoms, 8 k-points) on 4 vCPUs (AMD EPYC), summing to 20 min.", "r²SCAN DFPT permittivity and Born charges with their ground state (4 atoms, 144 k-points, further k-points of its own for the field's response): 39 s on 4 vCPUs (AMD EPYC).", "phono3py and FourPhonon, phonon Boltzmann transport with three-phonon scattering and randomly sampled four-phonon processes, after a fit of force constants to given forces (4 atoms, 3,971 three-phonon q-points): 3.6 min on 16 vCPUs (AMD EPYC).", "Together these used 5.3 vCPU-hours."]}}